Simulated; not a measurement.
{"formula": "MgMnAu4Al2", "space_group": "R-3m", "property": "magnetic ground state among collinear orders", "method": {"name": "r²SCAN", "program": "dft", "known_error": "On metals of V to Ni other than oxides and halides in our tests, it told rightly whether a magnet has a net moment or is an antiferromagnet in 82 of 96, made strong magnets' net moments 14% too large on average, and gave moments to 13 of 22 that have no magnetic order. Its competing phases and elements may have used any of our builds. Put on one zero, their energies agreed within 0.13 meV per atom in nine of ten, but about one magnetic run in fifty ended in another state."}, "notes": ["The moments are spins alone, and a site's is that within a sphere whose radius is about 0.4 of its atom's shortest bond.", "The values with spin–orbit coupling rest on a further run, with no atom moved and the spins started along c. All the others leave it out.", "Plain r²SCAN's moments in the antiferromagnetic metals that we tested were about right where the measured ones are large, but 1 to 2 μB too high where those are about 2 μB or less. Plain r²SCAN also gives moments, small or large, to many metals that have no magnetic order."], "caution": "Some of these results are doubtful; see the notes after them.", "values": {"magnetic_order": "antiferromagnetic", "kind_of_order_is_decided_in_this_method": true, "net_moment_μB_per_formula_unit": 0.0, "site_moments_μB": {"Mn": [4.08, -4.08]}, "with_spin_orbit": {"sizes_of_spin_moments_μB": {"Mn": 4.08}}, "without_it_on_the_same_k_points": {"sizes_of_spin_moments_μB": {"Mn": 4.08}}, "list_of_orders": [{"order": "the ground state's order (spins opposed in none of the Mn–Mn pairs at 4.52 Å and all at 7.84 Å)", "energy_meV_per_magnetic_atom": -34}, {"order": "parallel spins", "energy_meV_per_magnetic_atom": 0}, {"order": "spins opposed in 2/3 of the Mn–Mn pairs at 4.52 Å and 2/3 at 7.84 Å", "energy_meV_per_magnetic_atom": 24}, {"order": "spins opposed in 2/3 of the Mn–Mn pairs at 4.52 Å and 1/3 at 7.84 Å", "energy_meV_per_magnetic_atom": 43}]}, "structure": {"cell": {"a": 4.524, "c": 22.165}, "sites": [["Mg", "3a", 0, 0, 0], ["Mn", "3b", 0, 0, 0.5], ["Au", "6c", 0, 0, 0.1253], ["Au", "6c", 0, 0, 0.3757], ["Al", "6c", 0, 0, 0.2489]], "relaxed_in": "r²SCAN", "starting_structure": "a calculated one from the Alexandria database"}, "ground_state": {"method": "r²SCAN", "program": "dft", "energy_above_hull_meV_per_atom": 29}, "notes_on_the_results": {"notes": ["By their coarse meshes of k-points, the list's energies can be several meV off.", "Spins are parallel out to 4.52 Å, and opposed in half of the Mn–Mn pairs at 7.84 Å and in half at 9.05 Å. The spins form alternating (001) layers, 7.4 Å apart.", "This is the lowest state found from four collinear starts. The list's distances and energies, per Mn, are from rougher runs with fewer k-points, on the structure relaxed from parallel spins. With the full k-points, and relaxed only where that promised a gain, this state lies 49 meV per Mn below parallel spins. Relaxing this order promised next to no gain, so its structure is the one to which the parallel start relaxed."]}}